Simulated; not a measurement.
{"formula": "Pb2UTeO8", "space_group": "P2_1/c", "property": "band gap", "method": {"name": "HSE06, without phonons or spin–orbit coupling, but for the values that name the coupling", "program": "dft"}, "notes": ["The change that spin–orbit coupling makes to the gap is from HSE06 made self-consistent with it."], "values": {"band_gap_eV": 3.49, "gap_type": "direct", "valence_top_at": "Γ", "conduction_bottom_at": "Γ", "least_direct_gap_eV": 3.49, "band_gap_with_spin_orbit_eV": 3.31, "least_direct_gap_with_spin_orbit_eV": 3.31}, "structure": {"cell": {"a": 5.769, "b": 7.809, "c": 7.965, "beta": 90.81}, "sites": [["Pb", "4e", 0.4951, 0.1657, 0.6856], ["U", "2a", 0, 0, 0], ["Te", "2c", 0, 0, 0.5], ["O", "4e", 0.1097, 0.0274, 0.7317], ["O", "4e", 0.1296, 0.7304, 0.9961], ["O", "4e", 0.2949, 0.0662, 0.0659], ["O", "4e", 0.297, 0.0826, 0.4344]], "relaxed_in": "r²SCAN", "starting_structure": "a measured one from the Crystallography Open Database"}, "ground_state": {"method": "r²SCAN", "program": "dft", "energy_above_hull_meV_per_atom": 0, "band_gap_eV": 2.04, "band_gap_with_spin_orbit_eV": 1.88, "magnetic_order": "none"}, "notes_on_the_results": {"notes": ["A uranyl group also absorbs light from about 2.5 eV (Skrodzki et al., 2018, Sci. Rep. 8, 11629), by an excitation within the group, which a band gap leaves out."]}, "run_times": {"this_property": ["HSE06 single point with band energies, 2 runs (24 atoms): 73 s (12 k-points, bands at 1 k-point) and 4.7 min (36 k-points, bands at 6 k-points) on 16 vCPUs (AMD EPYC).", "HSE06+SOC single point with band energies (24 atoms, 12 k-points, bands at 1 k-point): 5.3 min on 32 vCPUs (AMD EPYC).", "Together these used 4.4 vCPU-hours."]}}